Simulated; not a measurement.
{"formula": "MnAl2Te4", "space_group": "I-4", "property": "band gap and magnetic moments under pressure", "method": {"name": "r²SCAN+rVV10, from cells of slightly less and more volume with the shape and atoms relaxed, at 0 K", "program": "dft", "known_error": "In our tests of r²SCAN on nine mostly stiff crystals without moments, the gap's dE/d ln V was on average 1.0 eV from the measured one and its dE/dP 7 meV per GPa, though a soft crystal's error per GPa can be many times that, and those tests say nothing of a magnet's slopes."}, "notes": ["The slopes leave out spin–orbit coupling, which can change them.", "The remaining notes are on the crystal's structure and ground state.", "Without a U, the gap in r²SCAN+rVV10 of a compound with moments on an open d shell can be several times too narrow.", "With spin–orbit coupling a gap in r²SCAN+rVV10 is usually too narrow, so it needn't be nearer the real one than the gap without.", "r²SCAN+rVV10 can choose the wrong magnetic order, or give one to a crystal that really has none."], "values": {"gap_slope_with_pressure_meV_per_GPa": -52.1, "gap_slope_with_log_volume_eV": 1.72, "least_direct_gap_slope_with_log_volume_eV": 2.93, "log_moment_slope_with_log_volume": 0.06, "hydrostatic_bulk_modulus_GPa": 33.0}, "structure": {"cell": {"a": 6.11, "c": 11.792}, "sites": [["Mn", "2a", 0, 0, 0], ["Al", "2b", 0, 0, 0.5], ["Al", "2c", 0, 0.5, 0.25], ["Te", "8g", 0.2322, 0.2529, 0.6342]], "relaxed_in": "r²SCAN+rVV10", "starting_structure": "a calculated one from the Alexandria database"}, "ground_state": {"method": "r²SCAN+rVV10", "program": "dft", "energy_above_hull_meV_per_atom": 0, "band_gap_eV": 1.88, "band_gap_with_spin_orbit_eV": 1.73, "magnetic_order": "antiferromagnetic"}, "notes_on_the_results": {"notes": ["With 2% less and more volume (steps of 0.02 in ln V), and the shape and atoms relaxed, in the same magnetic order, the pressure changes by +0.69 and −0.63 GPa, which is a bulk modulus of 33.0 GPa. Each 1% of volume changes a by 0.38% and c by 0.23%.", "The r²SCAN+rVV10 gap changes by −36 meV when squeezed and by +33 meV when stretched, so dE/d ln V is 1.72 eV and dE/dP is −52.1 meV per GPa.", "The least direct gap changes by −62 meV when squeezed and by +55 meV when stretched, so its dE/d ln V is 2.93 eV and its dE/dP is −88.5 meV per GPa.", "The integral of the spin density's size, which is 0.71 μB per atom, changes by −0.12% when squeezed and by +0.11% when stretched, so d ln m/d ln V is 0.06."]}, "run_times": {"this_property": ["r²SCAN+rVV10 relaxation in a fixed cell, 9 runs (14 atoms, 90 k-points, spin-polarised): from 33 s (1 step) to 65 s (4 steps) on 16 vCPUs, summing to 7.5 min.", "r²SCAN+rVV10 single point with band energies, 3 runs (14 atoms, 90 k-points, bands at 78 k-points, spin-polarised): 59 to 61 s each on 16 vCPUs (AMD EPYC), summing to 3.0 min.", "Together these used 2.8 vCPU-hours."]}}